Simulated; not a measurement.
{"step": "NH3* → NH2* + H*", "covered_by": "C6H6*, 2 in the cell, or 1.2 a nm²", "abbreviations": {"C6H6": "benzene, C6H6"}, "face": "Mo(321)", "about": "Part of a network of reactions for the thermal atomic layer deposition of Mo on itself. The slab was cut from the crystal at rev-vdW-DF2's lattice (a = 3.149 Å), and is 8.2 Å thick, with its lowest 45% of atoms held. It has narrow (110) terraces, between close-packed steps. In rev-vdW-DF2's tests of this slab with Cl, CO and an adatom, a finer k-mesh than the energies' moved an energy of adsorption by up to 0.02 eV (0.9%), a wider cell (where the site was the same) by 0.010 eV (0.5%), and more held layers by 0.007 eV (0.4%), where the percentages are of those energies' mean size.", "method": "Plane-wave PAW DFT in our DFT code. rev-vdW-DF2 made the structures and vibrations, from starts that learned potentials proposed, and r²SCAN+rVV10, optB88-vdW and RPBE are single points on those structures. optB88-vdW is close kin to rev-vdW-DF2, so their agreement shows little. RPBE has no dispersion, so it binds large fragments too weakly, to the slab and to each other. A star marks what is adsorbed. Energies are electronic, with no zero-point energy unless they say so. PET-MAD ran with D3 dispersion. The slab is Mo99, with its lowest 45 atoms held, in a cell of 1.67 nm² by 25 Å, with a dipole correction. Its k-mesh is 2×2 shifted for structures and 2×2 shifted for energies, which are extrapolated from a Gaussian smearing of 0.2 eV. Each energy had a search for lower electronic states. rev-vdW-DF2's also tested for a magnet, and the other methods have spin only where it found one. In a bond or a structure the slab's atoms are marked (s) and the layer's (l), and z is from the slab's highest atom under the layer alone. Atoms count as bonded within 1.22 times the sum of their covalent radii plus 0.1 Å, and hollows of different stacking aren't told apart. Wavenumbers are with the slab held still, so by the reduced mass the stretch of a bond to one of its atoms is too low, by up to about half where that atom is much the lighter. The layer is held still too, so the stretch of a heavy atom's bond to one of its light atoms can be several times too low. The layer's copies are spectators, and whatever the equation names is added to them. Every structure has that same count, which stay whole on the slab but are arranged anew, and its energy is taken against the layer alone, as its own search arranged it, which needn't be the lowest way. What is added can squeeze the spectators into the rest of a small cell, which can cost more than on a wide face at this coverage. Only a metal atom that is added, bare or in a complex, may bond to spectators, and not if one of its ligands is their like. Any other bond to one counts as another species, and so as another step. Whether such a layer would form, or last at a process's temperature, isn't tested here. Each reactant and product is at its lowest found, in a cell of its own with the whole layer.", "the_layer_alone_in_rev-vdW-DF2": {"copies_by_their_bonds": {"C to 1 Mo (×2); C to 2 Mo (×4)": 2}}, "search": "The learned potential PET-MAD began 18 scans and 40 guesses with the bonds half made, tried tops in 112 further arrangements of the spectators, and refined the lowest. DFT tried 3 of its lowest paths, and a lower one may exist. Moves between sites, of the spectators too, are taken to be faster than the step.", "known_errors": ["Against 15 barriers of small molecules on Ru, Rh, Ir and NiAl, derived from measurements (three are those of functionals that match molecular beams, one of them RPBE), the mean absolute error was 0.41 eV (46% of the mean size) in rev-vdW-DF2, 0.50 (55%) in r²SCAN+rVV10, 0.35 (39%) in optB88-vdW and 0.16 (18%) in RPBE. On average rev-vdW-DF2 put the 7 from the gas 0.56 eV (77%) too low, the 5 splittings on the surface 0.29 eV (31%) too low and the 3 recombinations 0.28 eV (22%) too high. In rev-vdW-DF2, 29 differences between them of over 0.2 eV (0.87 on average) were 58% off, and 86% had the right sign. So rev-vdW-DF2 missed our pass mark (0.2 eV and 25%, with differences under 50% off and 85% right in sign). RPBE met it. Trends between faces are barely tested. No measured case had a halogen, a precursor or a large ligand, or was on Mo or a silicide.", "That check is of clean faces. Among spectators only two values were checked, water's binding among O on Ru and CO's barrier to burning among O on Rh (with 0.44 of a layer, against the measured 0.5), and the mean absolute error was 0.18 eV (20% of the mean size) in rev-vdW-DF2, 0.33 (37%) in r²SCAN+rVV10, 0.18 (21%) in optB88-vdW and 0.27 (30%) in RPBE. These are too few for a pass.", "A lower arrangement may exist. A fragment that is no step's reactant has seldom had such a start.", "Of 161 random states and tops on covered faces, a search twice as long from another seed found one lower by over 0.1 eV for 29 (18%), by 1.12 eV at most, and only a higher one for 25. It found one for 1 of the 2 that had none.", "In 14 random cases with no spin in the narrower cells, VASP's r²SCAN+rVV10 gave the saddles' heights over their two ends within 0.008 eV of this program's on average (1.0% of their mean size), and 0.04 eV at worst."], "outcome": "The top is a saddle that was converged on DFT's forces, with a negative curvature along its mode. DFT relaxations from its two sides gave the structures before and after it. Those could stop at 0.05 eV/Å, so either may be a shelf and no true minimum.", "top_above_the_reactants_eV": {"covered": {"rev-vdW-DF2": 0.61, "r²SCAN+rVV10": 0.56, "optB88-vdW": 0.65, "RPBE": 0.66, "range": "0.10 eV, 16% of their mean size (0.09 eV without RPBE)"}, "clean": {"rev-vdW-DF2": 0.65, "r²SCAN+rVV10": 0.62, "optB88-vdW": 0.68, "RPBE": 0.74}}, "top_above_the_free_molecule_eV": {"covered": {"rev-vdW-DF2": -0.48, "r²SCAN+rVV10": -0.6, "optB88-vdW": -0.45, "RPBE": 0.06, "range": "0.66 eV, 166% of their mean size (0.15 eV without RPBE)", "signs": "differ, but only by RPBE's"}, "clean": {"rev-vdW-DF2": -0.54, "r²SCAN+rVV10": -0.67, "optB88-vdW": -0.51, "RPBE": -0.02}}, "top_above_the_products_eV": {"covered": {"rev-vdW-DF2": 2.02, "r²SCAN+rVV10": 2.15, "optB88-vdW": 2.07, "RPBE": 2.01, "range": "0.14 eV, 7% of their mean size (0.13 eV without RPBE)"}, "clean": {"rev-vdW-DF2": 1.95, "r²SCAN+rVV10": 2.09, "optB88-vdW": 1.99, "RPBE": 1.98}}, "reaction_energy_eV": {"covered": {"rev-vdW-DF2": -1.41, "r²SCAN+rVV10": -1.59, "optB88-vdW": -1.42, "RPBE": -1.35, "range": "0.24 eV, 17% of their mean size (0.18 eV without RPBE)", "signs": "agree"}, "clean": {"rev-vdW-DF2": -1.3, "r²SCAN+rVV10": -1.47, "optB88-vdW": -1.31, "RPBE": -1.24}}, "rise_of_the_top_from_the_clean_face_eV": {"rev-vdW-DF2": 0.06, "r²SCAN+rVV10": 0.07, "optB88-vdW": 0.06, "RPBE": 0.07, "range": "0.01 eV, of values near zero (0.01 eV without RPBE)", "signs": "agree"}, "rates": {"about": "By transition-state theory, at kT/h over the highest in free energy of the top and the two sides, with no tunnelling, diffusion or count of equivalent paths. Where two fragments meet, a constant is per site, and is to be multiplied by both coverages. The adsorbate's atoms vibrate harmonically on a rigid slab, with imaginary modes and those under 50 cm⁻¹ raised to that, which understates the entropy of what is loosely bound. They leave out the layer's own vibrations and the entropy of its arrangements.", "°C": [200, 300, 400], "forward": {"rev-vdW-DF2_zero_point_change_to_the_top_eV": -0.16, "rev-vdW-DF2_prefactor_over_the_top_at_300_°C_per_s": "1.2e+12", "log10_rate_constant_per_s": {"rev-vdW-DF2": [7.3, 8.1, 8.7], "r²SCAN+rVV10": [7.8, 8.6, 9.1], "optB88-vdW": [6.8, 7.7, 8.4], "RPBE": [6.7, 7.7, 8.3], "range": [1.1, 0.9, 0.8], "range_without_RPBE": [1.0, 0.9, 0.7]}}, "backward": {"rev-vdW-DF2_zero_point_change_to_the_top_eV": -0.02, "rev-vdW-DF2_prefactor_over_the_top_at_300_°C_per_s": "1.2e+13", "log10_rate_constant_per_s": {"rev-vdW-DF2": [-8.2, -4.4, -1.8], "r²SCAN+rVV10": [-9.6, -5.6, -2.8], "optB88-vdW": [-8.8, -4.9, -2.2], "RPBE": [-8.1, -4.4, -1.7], "range": [1.5, 1.2, 1.1], "range_without_RPBE": [1.4, 1.2, 1.0]}}, "from_the_gas": {"about": "Of an ideal gas that is trapped at every collision, and then either leaves or takes this step, on 15 sites a nm². It assumes a free way to where the path begins, which may be a ready hole in the layer, so the real chance may be orders of magnitude lower.", "collisions_per_site_and_s_at_10_Pa": [20000.0, 18000.0, 16000.0], "log10_chance_per_collision_if_the_way_in_is_free": {"rev-vdW-DF2": [0.0, 0.0, 0.0], "r²SCAN+rVV10": [0.0, 0.0, 0.0], "optB88-vdW": [0.0, 0.0, 0.0], "RPBE": [-2.9, -2.9, -2.8], "range": [2.9, 2.9, 2.8], "range_without_RPBE": [0.0, 0.0, 0.0]}}}, "in_rev-vdW-DF2": {"apart": {"NH3*": "N to 1 Mo", "H*": "H to 2 Mo", "NH2*": "N to 2 Mo"}, "along_the_path": {"before": {"eV_against_the_top_on_the_structures_mesh": -0.53, "parting_N1–H3_Å": 1.03, "bonded": "N to 1 Mo"}, "top": {"eV_against_the_top_on_the_structures_mesh": 0.0, "parting_N1–H3_Å": 1.36, "bonded": "N to 2 Mo; H to 1 Mo"}, "after": {"eV_against_the_top_on_the_structures_mesh": -1.99, "parting_N1–H3_Å": 2.83, "bonded": "N to 2 Mo; H to 2 Mo"}}, "at_the_top": {"bonds_to_the_slab_Å": {"N1–Mo(s)": [2.25, 2.29], "H3–Mo(s)": [1.87]}, "own_bonds_Å": {"N1–H2": 1.03, "N1–H4": 1.03}, "bader_charge_e": -0.3, "bader_charges_e": {"N1": -1.09, "H2": 0.38, "H3": 0.04, "H4": 0.38}, "work_function_eV": {"the_layer_alone": 3.82, "with_it": 3.55}, "wavenumbers_cm-1": "1243i 99 229 383 430 545 904 1066 1461 1540 3327 3409", "to_the_nearest_spectators_Å": ["H4–H(l) 2.62", "N1–H(l) 4.88"], "structure_Å": "N1 0.00 0.00 1.75; H2 0.23 -0.70 2.47; H3 1.19 0.65 1.76; H4 -0.57 0.74 2.18; Mo(s) -1.09 -0.91 0.00; Mo(s) 1.31 0.41 -0.08; H(l) -2.50 2.49 1.93; H(l) -3.64 -3.23 2.14"}}, "notes": ["Some of the clean face's values are from a cell of another width."], "doubts": ["The barrier to getting through the layer from the gas has no estimate here, and may be what limits this step."], "run_times": ["a search for a fragment's layers with the learned potential PET-MAD (207 atoms): 6,317 s on 16 vCPUs (AMD EPYC).", "anneals by molecular dynamics, and relaxations with a learned potential, and not DFT (123 atoms): 147 s on one shared H100.", "relaxations with a learned potential, and not DFT (123 atoms): 2 s on one shared H100.", "rev-vdW-DF2 relaxation of a slab in our DFT code, 4 runs (123 atoms): 201 to 451 s each on 16 vCPUs (AMD EPYC).", "rev-vdW-DF2 single point on a slab in our DFT code, with a search for lower electronic states, 4 runs (123 to 127 atoms): 87 to 1,463 s each on 16 vCPUs (AMD EPYC, Intel Xeon).", "a search for a fragment's poses with the learned potential PET-MAD (103 atoms): 135 s on 16 vCPUs (Intel Xeon).", "a search for a step's saddles with the learned potential PET-MAD, 2 runs (103 to 127 atoms): 880 to 2,682 s each on 16 vCPUs (AMD EPYC).", "a search for a fragment's poses among spectators with the learned potential PET-MAD (127 atoms): 336 s on 16 vCPUs (AMD EPYC).", "rev-vdW-DF2 search for a saddle and its ends in our DFT code, with the learned potential PET-MAD choosing the steps (127 atoms): 1,974 s on 16 vCPUs (AMD EPYC).", "r²SCAN+rVV10 single point on a slab in our DFT code, with a search for lower electronic states, 2 runs (123 to 127 atoms): 324 to 674 s each on 16 vCPUs (Intel Xeon).", "optB88-vdW single point on a slab in our DFT code, with a search for lower electronic states, 2 runs (123 to 127 atoms): 144 to 227 s each on 16 vCPUs (Intel Xeon).", "RPBE single point on a slab in our DFT code, with a search for lower electronic states, 2 runs (123 to 127 atoms): 43 to 56 s each on 16 vCPUs (AMD EPYC).", "rev-vdW-DF2 force constants of an adsorbate by finite differences in our DFT code (127 atoms): 1,294 s on 16 vCPUs (Intel Xeon)."]}